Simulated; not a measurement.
{"material": "amorphous As₅₀Sb₁₄Se₃₆", "nominal_atomic_percent": {"As": 50.0, "Sb": 14.0, "Se": 36.0}, "how_its_cells_were_made": "A learned potential (a NEP) cooled 6 melts of about 100 atoms (starting temperature 1200 K) at 0.7 K/ps, under 0.3 GPa, and another, PET-MAD, annealed them. VASP, in r²SCAN+rVV10 without spin, then relaxed each glass's atoms and volume at 0 K. The melts were cooled under a load, which was chosen to bring six trial glasses near their measured densities. So fast a quench leaves more disorder than a real glass has, and the composition may really crystallise or unmix.", "cell": "Number 2 of 6. One cell's values scatter about the glass's.", "atoms_in_the_cell": {"As": 50, "Sb": 14, "Se": 36}, "structure": {"method": "A learned potential's quench, last relaxed in r²SCAN+rVV10 by our DFT code.", "cubic_cell_side_angstrom": 14.141, "positions_angstrom": {"As": [[7.92, 13.44, 5.76], [8.53, 13.19, 3.36], [12.66, 4.68, 11.48], [0.73, 4.55, 6.59], [9.94, 3.68, 7.85], [2.55, 11.81, 4.66], [11.65, 4.56, 0.65], [10.32, 10.44, 1.6], [12.02, 14.05, 2.28], [10.95, 2.16, 9.55], [10.62, 10.6, 4.96], [2.73, 2.18, 10.4], [10.3, 3.73, 11.4], [4.39, 13.38, 5.12], [1.39, 2.1, 12.47], [2.8, 0.56, 13.83], [1.12, 4.69, 0.9], [7.97, 11.51, 13.31], [1.14, 1.39, 4.81], [12.14, 6.33, 9.67], [4.35, 7.92, 1.83], [10.95, 13.43, 10.72], [6.29, 7.99, 5.34], [3.01, 13.53, 7.17], [8.67, 10.72, 3.45], [10.84, 4.98, 2.98], [13.29, 2.99, 9.76], [1.43, 12.81, 12.92], [5.75, 11.7, 8.25], [13.68, 13.71, 5.36], [11.82, 1.07, 4.47], [6.13, 11.72, 5.82], [4.31, 0.26, 10.83], [5.03, 14.12, 8.47], [4.23, 5.75, 2.97], [2.63, 12.56, 10.76], [13.68, 1.67, 1.44], [9.77, 5.42, 9.58], [9.95, 2.7, 3.0], [12.82, 4.64, 7.99], [4.13, 3.82, 13.38], [3.34, 11.14, 7.95], [6.53, 3.92, 3.83], [5.54, 8.21, 12.57], [2.22, 5.78, 11.29], [4.14, 4.22, 10.93], [13.95, 0.25, 11.8], [2.22, 8.99, 2.62], [2.86, 5.89, 13.69], [13.52, 2.77, 3.68]], "Sb": [[13.96, 10.57, 13.84], [7.76, 2.21, 8.39], [9.08, 6.74, 1.99], [5.99, 11.17, 0.94], [6.25, 2.54, 1.49], [3.39, 8.26, 10.93], [7.92, 0.49, 12.13], [4.15, 2.97, 7.14], [7.3, 7.36, 9.19], [0.17, 8.12, 6.02], [0.04, 10.36, 8.94], [6.3, 10.55, 11.43], [11.16, 9.28, 11.29], [9.89, 8.49, 6.57]], "Se": [[7.2, 2.68, 10.9], [10.51, 0.77, 12.6], [4.15, 11.43, 13.31], [3.36, 9.88, 5.86], [11.24, 11.64, 12.42], [11.58, 10.24, 8.92], [6.07, 8.93, 3.12], [4.55, 2.72, 4.54], [0.79, 7.89, 8.53], [8.59, 13.22, 10.06], [8.93, 9.42, 14.04], [4.77, 8.12, 8.75], [0.57, 2.18, 7.03], [13.43, 6.21, 0.73], [1.8, 5.66, 3.06], [6.32, 13.41, 2.37], [0.69, 13.69, 9.69], [2.71, 5.08, 7.84], [1.76, 0.8, 1.81], [6.22, 4.69, 0.05], [3.03, 11.26, 2.37], [8.42, 6.79, 5.04], [8.74, 2.06, 1.03], [13.74, 10.6, 6.3], [6.88, 6.5, 11.58], [13.9, 9.09, 11.76], [1.51, 8.73, 0.34], [8.31, 2.52, 4.7], [4.47, 6.46, 5.28], [8.39, 9.6, 9.99], [6.33, 4.25, 7.58], [13.46, 12.44, 3.34], [11.11, 8.35, 2.47], [11.9, 6.97, 5.98], [9.91, 12.34, 6.53], [10.1, 6.02, 13.71]]}}, "density": {"method": "The volume that VASP's r²SCAN+rVV10 gave after the learned potential's quench.", "known_error": "It was about 4% under the measured density in 32 chalcogenide glasses and films.", "g_per_cm3": 4.87}, "thermal_conductivity": {"method": "Calculated by the harmonic theory of Allen and Feldman, in r²SCAN+rVV10 without spin, by our plane-wave PAW DFT code. That relaxed the cell's atoms again at its volume, to 0.003 eV/Å, and found its force constants by perturbation theory, at 300 eV and Γ. They were interpolated to 4×4×4 wavevectors, with the long-ranged forces of the Born charges. A mode's diffusivity sums its couplings to the others by the heat flux, and we gave that sum's delta function a Gaussian's standard deviation of 0.4 meV, which is four spacings of the lower half of the modes. The modes have Bose–Einstein statistics, and the structure is frozen at every temperature. Anharmonicity, the long free paths of sound waves, any electrons' heat and a film's interfaces are left out.", "known_error": "It usually reads low, and it failed its check on changes. For about 35 chalcogenide glasses and films at room temperature, it gave a median of about 0.75 of the measured value, and 0.6 to 1.15 for eight in ten. Most bulk selenides read about 0.7, as did Ge₂Sb₂Te₅, the best-measured film, while one laboratory's films and two Te-rich glasses mostly read high. It followed the changes among bulk Ge–Ga–Se glasses, but among like tellurides it did worse than assuming none. Other temperatures are unchecked, and many such glasses soften or crystallise below 600 K.", "at_300_k_w_per_m_k": 0.14, "along_x_y_and_z_at_300_k_w_per_m_k": [0.15, 0.127, 0.142], "by_temperature_w_per_m_k": {"100 K": 0.128, "150 K": 0.135, "200 K": 0.137, "250 K": 0.139, "300 K": 0.14, "400 K": 0.141, "500 K": 0.141, "600 K": 0.141}}, "dielectric_response": {"method": "Perturbation theory in r²SCAN+rVV10 by our DFT code, on one shifted k-point, with the ions' part from the harmonic modes at Γ. One soft mode can dominate that part in a cell.", "known_error": "These weren't checked against measurements, and defect levels in a quenched cell's gap can inflate them. In 99 chalcogenide cells the electronic constant was a median 6% above that of a method in VASP, and the static one 9%. In this cell, the program warned that the k-points may be too few for this response.", "electronic_dielectric_constant": 11.5, "static_dielectric_constant": 17.8, "mean_born_charges_e": {"As": 0.47, "Sb": 2.55, "Se": -1.65}}, "run_times": ["r²SCAN+rVV10 relaxation, perturbation theory with a field and Allen–Feldman sums in our DFT code (100 atoms): 1,122 s on 16 vCPUs (AMD EPYC)."]}